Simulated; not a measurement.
{"formula": "Na2TlNbBr8", "space_group": "P-1", "property": "electric field gradients and quadrupole couplings", "method": {"name": "r²SCAN+rVV10", "program": "dft", "known_error": "In our tests on 74 crystals, 83 quadrupole couplings of various elements lay typically 10% from the measured ones, and within 25% four times in five, though small ones can be far off."}, "notes": ["The gradients are for atoms at rest. Vzz is the tensor's principal value of largest size. A coupling is the size of eQVzz/h, for the isotope's tabulated quadrupole moment Q (Stone, IAEA, INDC(NDS)-0833, 2021). A site's number counts its element's sites in the structure's order.", "Spin–orbit coupling is left out, which can move the gradients at and beside Tl. In our tests it moved some heavy elements' by next to nothing, and Bi's in Bi₂Se₃ by over half.", "We haven't compared a gradient at Tl with measurement, so the known error doesn't cover it."], "caution": "The crystal's structure or ground state is in some doubt; see the notes after the results.", "structure": {"cell": {"a": 6.296, "b": 6.896, "c": 9.099, "alpha": 90.95, "beta": 113.45, "gamma": 100.13}, "sites": [["Na", "2i", 0.1898, 0.5271, 0.8051], ["Tl", "1a", 0, 0, 0], ["Nb", "1b", 0, 0, 0.5], ["Br", "2i", 0.2203, 0.8482, 0.3643], ["Br", "2i", 0.3164, 0.9715, 0.7789], ["Br", "2i", 0.299, 0.4322, 0.1222], ["Br", "2i", 0.2222, 0.339, 0.4981]], "relaxed_in": "r²SCAN+rVV10", "starting_structure": "a calculated one from the Alexandria database"}, "values": {"sites": {"Na": {"Vzz_1e21_V_per_m2": 0.73, "asymmetry": 0.55, "isotope": "23Na", "quadrupole_coupling_size_MHz": 1.83, "highest_NQR_line_MHz": 0.962}, "Tl": {"Vzz_1e21_V_per_m2": -20.3, "asymmetry": 0.48}, "Nb": {"Vzz_1e21_V_per_m2": 3.36, "asymmetry": 0.19, "isotope": "93Nb", "quadrupole_coupling_size_MHz": 26.0, "highest_NQR_line_MHz": 4.32}, "Br1": {"Vzz_1e21_V_per_m2": 14.4, "asymmetry": 0.44, "Vzz_axis": "towards a neighbouring Nb", "isotope": "79Br", "quadrupole_coupling_size_MHz": 108, "highest_NQR_line_MHz": 55.5}, "Br2": {"Vzz_1e21_V_per_m2": 17.9, "asymmetry": 0.25, "Vzz_axis": "towards a neighbouring Nb", "isotope": "79Br", "quadrupole_coupling_size_MHz": 133, "highest_NQR_line_MHz": 67.4}, "Br3": {"Vzz_1e21_V_per_m2": 5.29, "asymmetry": 0.46, "Vzz_axis": "at 86° to its shortest bond (to Na)", "isotope": "79Br", "quadrupole_coupling_size_MHz": 39.5, "highest_NQR_line_MHz": 20.4}, "Br4": {"Vzz_1e21_V_per_m2": 13.9, "asymmetry": 0.31, "Vzz_axis": "towards a neighbouring Nb", "isotope": "79Br", "quadrupole_coupling_size_MHz": 104, "highest_NQR_line_MHz": 52.7}}}, "ground_state": {"method": "r²SCAN+rVV10", "program": "dft", "energy_above_hull_meV_per_atom": 78, "magnetic_order": "none"}, "notes_on_the_results": {"notes": ["By Löwdin's projections, Br1's p orbital along the axis of Vzz holds 1.67 electrons, and the two across it 1.80 each on average; Br2's p orbital along the axis of Vzz holds 1.67 electrons, and the two across it 1.82 each on average; Br4's p orbital along the axis of Vzz holds 1.67 electrons, and the two across it 1.80 each on average. These counts move charge from anions to cations, so they compare only between sites with like neighbours, and to about 0.03 electron. In our tests an imbalance of under 0.2 electron followed the gradient poorly.", "The remaining notes are on the crystal's structure and ground state.", "The crystal's relaxation moved far from the starting structure.", "At its size, the gap in r²SCAN+rVV10 is typically 20 to 40% too narrow, by our tests, and can be under half the real one."]}, "run_times": {"this_property": ["r²SCAN+rVV10 single point with electric field gradients (12 atoms, 120 k-points): 6 s on 16 vCPUs (AMD EPYC).", "r²SCAN+rVV10 single point (12 atoms, 120 k-points): 7 s on 16 vCPUs (AMD EPYC).", "Together these used 3.5 vCPU-minutes."]}}